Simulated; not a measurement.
{"formula": "LuAuIn", "space_group": "P-62m", "property": "Bader charges", "method": {"name": "r²SCAN, with Bader's analysis of the density", "program": "our DFT code", "known_error": "In our tests on over 100 crystals, our DFT code's and VASP's mean charges of an element differed by 0.01 e in the median, and by about 0.3 e at most, in perchlorates, where our DFT code's match a calculation with all the electrons."}, "notes": ["Sites are numbered by element in the order of the structure's list, and are given only where an element's atoms differ by 0.05 e or more.", "A Bader charge is not an oxidation state: in a salt it's usually smaller, and in an alloy it also counts how the atoms share the space.", "Our own script averages the atoms' charges, and gives any maximum of the density on a bond between two like atoms of a non-metal or metalloid to those atoms.", "Electrons between the atoms, as in an electride, count as an atom's unless the density has a maximum there.", "The values leave out spin–orbit coupling."], "values": {"mean_charges_e": {"Lu": 1.69, "Au": -1.71, "In": 0.02}, "charges_of_unlike_sites_e": {"Au1": -1.49, "Au2": -1.82}, "mean_basin_volumes_Å3": {"Lu": 15.5, "Au": 27.8, "In": 22.0}}, "structure": {"cell": {"a": 7.67, "c": 3.847}, "sites": [["Lu", "3f", 0.4015, 0, 0], ["Au", "1a", 0, 0, 0], ["Au", "2d", "1/3", "2/3", 0.5], ["In", "3g", 0.735, 0, 0.5]], "relaxed_in": "r²SCAN", "starting_structure": "a calculated one from the Materials Project"}, "ground_state": {"method": "r²SCAN", "program": "our DFT code", "energy_above_hull_meV_per_atom": 0, "magnetic_order": "none"}, "run_times": {"this_property": ["Our DFT code, r²SCAN single point with Bader charges (9 atoms, 637 k-points): 46 s on 4 vCPUs (AMD EPYC)."]}}